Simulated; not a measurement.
{"material": "amorphous Ti₀.₉P₀.₁O₂.₀₅ on GaN", "family": "amorphous insulators on GaN and silicon carbide", "design": {"channel": "GaN", "host": "Ti", "guest": "P", "share": 0.1, "nitrogen": 0}, "what": "one periodic stack of amorphous Ti₀.₉P₀.₁O₂.₀₅ and GaN(0001), with two interfaces", "formula": "Ga120Ti32H18N120O83P4", "method": "Quenched from the melt with the learned potential PET-MAD, and partly relaxed in r²SCAN with the channel's inner planes held. The barriers use this stack's line-up, HSE06 edges for the channel, and dielectric-dependent PBE0 edges for the vibrating glass. The channel is two mirrored halves, whose backs are capped with hydrogen and face each other across a gap.", "check_against_measurements": {"summary": "Barriers for holes were compared with 18 photoemission values from three groups, mostly of simple oxides on GaN. A change of insulator within one group's values was 0.63 eV off, against 1.03 eV for predicting no change, but among the metal oxides alone it was hardly better than predicting no change. Barriers for electrons failed the same check (1.6 eV off, no better than no change), and oxynitrides, the interface's own dipole and the other properties are unchecked.", "properties": {"barrier for holes": {"bar": "missed, with an error in a change of 0.63 eV, where 0.5 was allowed and predicting no change gives 1.03", "least_change_taken_as_resolved": "0.65 eV"}}, "failed": {"barrier for electrons": "an error in a change of 1.63 eV, against a bar of 0.50 and 1.60 for predicting no change"}}, "known_limit": "Against 12 measured cases on GaN and SiC, ten of this method's conduction edges were within about 0.8 eV, as often high as low. MgO's was about 3 eV too low, and that of an oxide of Al and Ti 1.5 eV too high. So a change in the barrier for electrons between insulators was no better than predicting none.", "caveats": ["By our own rule, a cell is partly crystallised if its cations' strongest Bragg peak is over half a perfect crystal's. Glassy ones have 0.15 to 0.4 of it, and some lie between.", "The hybrid's gaps of these glasses can miss those of real films by about 2 eV either way. Silica's is 9.9 eV against a measured 8.9 (Afanas'ev and Stesmans, 2000), and MgO's barriers on GaN are 2.3 eV for holes and 0.1 for electrons, against a measured 1.2 and 2.8 (Supardan and colleagues, 2019)."], "against_photoemission": "This very pair wasn't compared. In the check's TiO₂ on GaN, the insulator's conduction edge over the channel's valence edge is 0.53 eV above one group's measured value, and the barrier for holes is 0.34 eV above one group's measured value. This design may miss by another amount.", "quench_ps": 13.8, "partly_crystallised": false, "strongest_bragg_peak_of_the_cations": 0.223, "barriers_ev": {"electrons": 1.096, "holes": 0.861}, "r2scan_gap_at_one_k_point_ev": 2.199, "largest_force_left_ev_angstrom": 0.262, "structure_from_learned_potential": {"lattice_angstrom": [[9.567, 5.524, 0.0], [-9.567, 5.524, 0.0], [0.0, 0.0, 45.531]], "sites_fractional": [["Ga", 0.0023, 0.5044, 0.6175], ["Ga", 0.1693, 0.8337, 0.6181], ["Ga", 0.0004, 0.9996, 0.6136], ["Ga", 0.1687, 0.3322, 0.6136], ["Ga", 0.3348, 0.6668, 0.6136], ["Ga", 0.3293, 0.162, 0.6159], ["Ga", 0.5012, 0.5047, 0.6145], ["Ga", 0.6714, 0.836, 0.6154], ["Ga", 0.4975, 0.9965, 0.6182], ["Ga", 0.6538, 0.3326, 0.621], ["Ga", 0.8282, 0.6623, 0.6147], ["Ga", 0.8357, 0.1659, 0.6166], ["N", 0.1672, 0.669, 0.6018], ["N", 0.3331, 0.9969, 0.602], ["N", 0.1658, 0.1637, 0.6007], ["N", 0.334, 0.5007, 0.5999], ["N", 0.5039, 0.8346, 0.6022], ["N", 0.4946, 0.3325, 0.6022], ["N", 0.6684, 0.6701, 0.6007], ["N", 0.8351, 0.0023, 0.6003], ["N", 0.666, 0.1692, 0.6058], ["N", 0.8276, 0.4916, 0.6034], ["N", 0.9997, 0.8298, 0.6028], ["N", 0.0004, 0.3361, 0.6033], ["Ga", 0.1663, 0.6672, 0.5592], ["Ga", 0.3331, 0.9989, 0.5595], ["Ga", 0.1671, 0.1662, 0.5584], ["Ga", 0.3339, 0.5003, 0.5581], ["Ga", 0.5011, 0.8342, 0.5593], ["Ga", 0.4998, 0.333, 0.5595], ["Ga", 0.667, 0.6675, 0.5585], ["Ga", 0.8334, 0.0004, 0.5584], ["Ga", 0.6663, 0.1676, 0.5609], ["Ga", 0.8319, 0.4974, 0.5601], ["Ga", 0.0005, 0.8325, 0.5594], ["Ga", 0.9997, 0.334, 0.5597], ["N", 0.0, 0.5, 0.5451], ["N", 0.1667, 0.8333, 0.5451], ["N", 0.0, 0.0, 0.5451], ["N", 0.1667, 0.3333, 0.5451], ["N", 0.3333, 0.6667, 0.5451], ["N", 0.3333, 0.1667, 0.5451], ["N", 0.5, 0.5, 0.5451], ["N", 0.6667, 0.8333, 0.5451], ["N", 0.5, 0.0, 0.5451], ["N", 0.6667, 0.3333, 0.5451], ["N", 0.8333, 0.6667, 0.5451], ["N", 0.8333, 0.1667, 0.5451], ["Ga", 0.0, 0.5, 0.5021], ["Ga", 0.1667, 0.8333, 0.5021], ["Ga", 0.0, 0.0, 0.5021], ["Ga", 0.1667, 0.3333, 0.5021], ["Ga", 0.3333, 0.6667, 0.5021], ["Ga", 0.3333, 0.1667, 0.5021], ["Ga", 0.5, 0.5, 0.5021], ["Ga", 0.6667, 0.8333, 0.5021], ["Ga", 0.5, 0.0, 0.5021], ["Ga", 0.6667, 0.3333, 0.5021], ["Ga", 0.8333, 0.6667, 0.5021], ["Ga", 0.8333, 0.1667, 0.5021], ["N", 0.1667, 0.6667, 0.4881], ["N", 0.3333, 1.0, 0.4881], ["N", 0.1667, 0.1667, 0.4881], ["N", 0.3333, 0.5, 0.4881], ["N", 0.5, 0.8333, 0.4881], ["N", 0.5, 0.3333, 0.4881], ["N", 0.6667, 0.6667, 0.4881], ["N", 0.8333, 1.0, 0.4881], ["N", 0.6667, 0.1667, 0.4881], ["N", 0.8333, 0.5, 0.4881], ["N", 0.0, 0.8333, 0.4881], ["N", 1.0, 0.3333, 0.4881], ["Ga", 0.1667, 0.6667, 0.4451], ["Ga", 0.3333, 1.0, 0.4451], ["Ga", 0.1667, 0.1667, 0.4451], ["Ga", 0.3333, 0.5, 0.4451], ["Ga", 0.5, 0.8333, 0.4451], ["Ga", 0.5, 0.3333, 0.4451], ["Ga", 0.6667, 0.6667, 0.4451], ["Ga", 0.8333, 1.0, 0.4451], ["Ga", 0.6667, 0.1667, 0.4451], ["Ga", 0.8333, 0.5, 0.4451], ["Ga", 0.0, 0.8333, 0.4451], ["Ga", 1.0, 0.3333, 0.4451], ["N", 0.0, 0.5, 0.431], ["N", 0.1667, 0.8333, 0.431], ["N", 0.0, 0.0, 0.431], ["N", 0.1667, 0.3333, 0.431], ["N", 0.3333, 0.6667, 0.431], ["N", 0.3333, 0.1667, 0.431], ["N", 0.5, 0.5, 0.431], ["N", 0.6667, 0.8333, 0.431], ["N", 0.5, 0.0, 0.431], ["N", 0.6667, 0.3333, 0.431], ["N", 0.8333, 0.6667, 0.431], ["N", 0.8333, 0.1667, 0.431], ["Ga", 0.0, 0.5, 0.3881], ["Ga", 0.1667, 0.8333, 0.3881], ["Ga", 0.0, 0.0, 0.3881], ["Ga", 0.1667, 0.3333, 0.3881], ["Ga", 0.3333, 0.6667, 0.3881], ["Ga", 0.3333, 0.1667, 0.3881], ["Ga", 0.5, 0.5, 0.3881], ["Ga", 0.6667, 0.8333, 0.3881], ["Ga", 0.5, 0.0, 0.3881], ["Ga", 0.6667, 0.3333, 0.3881], ["Ga", 0.8333, 0.6667, 0.3881], ["Ga", 0.8333, 0.1667, 0.3881], ["N", 0.1667, 0.6667, 0.374], ["N", 0.3333, 1.0, 0.374], ["N", 0.1667, 0.1667, 0.374], ["N", 0.3333, 0.5, 0.374], ["N", 0.5, 0.8333, 0.374], ["N", 0.5, 0.3333, 0.374], ["N", 0.6667, 0.6667, 0.374], ["N", 0.8333, 1.0, 0.374], ["N", 0.6667, 0.1667, 0.374], ["N", 0.8333, 0.5, 0.374], ["N", 0.0, 0.8333, 0.374], ["N", 1.0, 0.3333, 0.374], ["H", 0.3333, 1.0, 0.3516], ["H", 0.1667, 0.1667, 0.3516], ["H", 0.3333, 0.5, 0.3516], ["H", 0.5, 0.8333, 0.3516], ["H", 0.6667, 0.6667, 0.3516], ["H", 0.6667, 0.1667, 0.3516], ["H", 0.8333, 0.5, 0.3516], ["H", 0.0, 0.8333, 0.3516], ["H", 1.0, 0.3333, 0.3516], ["Ga", 0.0017, 0.5011, 0.9996], ["Ga", 0.1591, 0.8264, 0.9973], ["Ga", 0.0066, 0.0042, 0.9989], ["Ga", 0.1666, 0.3289, 0.0002], ["Ga", 0.3395, 0.6656, 0.0009], ["Ga", 0.3346, 0.1686, 0.0035], ["Ga", 0.496, 0.4962, 0.0024], ["Ga", 0.6663, 0.8429, 0.9998], ["Ga", 0.4978, 0.0024, 0.9982], ["Ga", 0.6654, 0.3323, 0.0023], ["Ga", 0.832, 0.6677, 0.0075], ["Ga", 0.8324, 0.1674, 0.9998], ["N", 0.1699, 0.6661, 0.0128], ["N", 0.3267, 0.9935, 0.0127], ["N", 0.1671, 0.1656, 0.016], ["N", 0.3298, 0.4964, 0.0153], ["N", 0.4986, 0.8375, 0.0145], ["N", 0.5023, 0.3355, 0.0164], ["N", 0.6649, 0.6715, 0.0131], ["N", 0.8396, 0.0035, 0.0134], ["N", 0.6649, 0.1645, 0.0148], ["N", 0.8346, 0.5015, 0.0148], ["N", 0.9994, 0.8345, 0.0142], ["N", 0.0002, 0.3338, 0.0133], ["Ga", 0.1674, 0.6669, 0.0563], ["Ga", 0.3328, 0.9981, 0.0563], ["Ga", 0.1664, 0.1667, 0.0578], ["Ga", 0.3318, 0.4991, 0.0576], ["Ga", 0.4996, 0.8345, 0.057], ["Ga", 0.5003, 0.3336, 0.0583], ["Ga", 0.665, 0.6678, 0.0577], ["Ga", 0.835, 0.0011, 0.0565], ["Ga", 0.6662, 0.1652, 0.0572], ["Ga", 0.8338, 0.4986, 0.0581], ["Ga", 0.0025, 0.836, 0.0575], ["Ga", 0.0002, 0.3331, 0.0565], ["N", 0.0, 0.5, 0.0711], ["N", 0.1667, 0.8333, 0.0711], ["N", 0.0, 0.0, 0.0711], ["N", 0.1667, 0.3333, 0.0711], ["N", 0.3333, 0.6667, 0.0711], ["N", 0.3333, 0.1667, 0.0711], ["N", 0.5, 0.5, 0.0711], ["N", 0.6667, 0.8333, 0.0711], ["N", 0.5, 0.0, 0.0711], ["N", 0.6667, 0.3333, 0.0711], ["N", 0.8333, 0.6667, 0.0711], ["N", 0.8333, 0.1667, 0.0711], ["Ga", 0.0, 0.5, 0.1141], ["Ga", 0.1667, 0.8333, 0.1141], ["Ga", 0.0, 0.0, 0.1141], ["Ga", 0.1667, 0.3333, 0.1141], ["Ga", 0.3333, 0.6667, 0.1141], ["Ga", 0.3333, 0.1667, 0.1141], ["Ga", 0.5, 0.5, 0.1141], ["Ga", 0.6667, 0.8333, 0.1141], ["Ga", 0.5, 0.0, 0.1141], ["Ga", 0.6667, 0.3333, 0.1141], ["Ga", 0.8333, 0.6667, 0.1141], ["Ga", 0.8333, 0.1667, 0.1141], ["N", 0.1667, 0.6667, 0.1281], ["N", 0.3333, 1.0, 0.1281], ["N", 0.1667, 0.1667, 0.1281], ["N", 0.3333, 0.5, 0.1281], ["N", 0.5, 0.8333, 0.1281], ["N", 0.5, 0.3333, 0.1281], ["N", 0.6667, 0.6667, 0.1281], ["N", 0.8333, 1.0, 0.1281], ["N", 0.6667, 0.1667, 0.1281], ["N", 0.8333, 0.5, 0.1281], ["N", 0.0, 0.8333, 0.1281], ["N", 1.0, 0.3333, 0.1281], ["Ga", 0.1667, 0.6667, 0.1711], ["Ga", 0.3333, 1.0, 0.1711], ["Ga", 0.1667, 0.1667, 0.1711], ["Ga", 0.3333, 0.5, 0.1711], ["Ga", 0.5, 0.8333, 0.1711], ["Ga", 0.5, 0.3333, 0.1711], ["Ga", 0.6667, 0.6667, 0.1711], ["Ga", 0.8333, 1.0, 0.1711], ["Ga", 0.6667, 0.1667, 0.1711], ["Ga", 0.8333, 0.5, 0.1711], ["Ga", 0.0, 0.8333, 0.1711], ["Ga", 1.0, 0.3333, 0.1711], ["N", 0.0, 0.5, 0.1852], ["N", 0.1667, 0.8333, 0.1852], ["N", 0.0, 0.0, 0.1852], ["N", 0.1667, 0.3333, 0.1852], ["N", 0.3333, 0.6667, 0.1852], ["N", 0.3333, 0.1667, 0.1852], ["N", 0.5, 0.5, 0.1852], ["N", 0.6667, 0.8333, 0.1852], ["N", 0.5, 0.0, 0.1852], ["N", 0.6667, 0.3333, 0.1852], ["N", 0.8333, 0.6667, 0.1852], ["N", 0.8333, 0.1667, 0.1852], ["Ga", 0.0, 0.5, 0.2282], ["Ga", 0.1667, 0.8333, 0.2282], ["Ga", 0.0, 0.0, 0.2282], ["Ga", 0.1667, 0.3333, 0.2282], ["Ga", 0.3333, 0.6667, 0.2282], ["Ga", 0.3333, 0.1667, 0.2282], ["Ga", 0.5, 0.5, 0.2282], ["Ga", 0.6667, 0.8333, 0.2282], ["Ga", 0.5, 0.0, 0.2282], ["Ga", 0.6667, 0.3333, 0.2282], ["Ga", 0.8333, 0.6667, 0.2282], ["Ga", 0.8333, 0.1667, 0.2282], ["N", 0.1667, 0.6667, 0.2422], ["N", 0.3333, 1.0, 0.2422], ["N", 0.1667, 0.1667, 0.2422], ["N", 0.3333, 0.5, 0.2422], ["N", 0.5, 0.8333, 0.2422], ["N", 0.5, 0.3333, 0.2422], ["N", 0.6667, 0.6667, 0.2422], ["N", 0.8333, 1.0, 0.2422], ["N", 0.6667, 0.1667, 0.2422], ["N", 0.8333, 0.5, 0.2422], ["N", 0.0, 0.8333, 0.2422], ["N", 1.0, 0.3333, 0.2422], ["H", 0.3333, 1.0, 0.2646], ["H", 0.1667, 0.1667, 0.2646], ["H", 0.3333, 0.5, 0.2646], ["H", 0.5, 0.8333, 0.2646], ["H", 0.6667, 0.6667, 0.2646], ["H", 0.6667, 0.1667, 0.2646], ["H", 0.8333, 0.5, 0.2646], ["H", 0.0, 0.8333, 0.2646], ["H", 1.0, 0.3333, 0.2646], ["O", 0.9648, 0.5195, 0.7569], ["O", 0.3231, 0.6395, 0.6535], ["O", 0.0975, 0.3763, 0.7605], ["O", 0.4284, 0.7766, 0.9062], ["O", 0.6243, 0.5185, 0.7636], ["O", 0.2517, 0.7614, 0.7656], ["O", 0.7434, 0.4935, 0.8605], ["O", 0.3147, 0.1112, 0.9128], ["O", 0.6914, 0.9719, 0.9032], ["Ti", 0.0141, 0.653, 0.9288], ["Ti", 0.4623, 0.4618, 0.7404], ["O", 0.8618, 0.9907, 0.7006], ["O", 0.0546, 0.7311, 0.8027], ["O", 0.1709, 0.2926, 0.9611], ["O", 0.2972, 0.8861, 0.8811], ["P", 0.0981, 0.1495, 0.8732], ["O", 0.0146, 0.99, 0.7466], ["Ti", 0.3118, 0.7339, 0.8752], ["Ti", 0.3291, 0.4792, 0.6722], ["O", 0.3585, 0.7853, 0.7065], ["O", 0.7251, 0.8733, 0.655], ["O", 0.3083, 0.119, 0.6554], ["P", 0.9119, 0.8213, 0.8801], ["Ti", 0.1949, 0.072, 0.7435], ["Ti", 0.4135, 0.637, 0.8184], ["O", 0.6679, 0.2121, 0.9155], ["O", 0.1822, 0.9119, 0.7241], ["O", 0.205, 0.5048, 0.8708], ["O", 0.4587, 0.292, 0.8121], ["Ti", 0.6639, 0.3562, 0.887], ["O", 0.4101, 0.4866, 0.7846], ["Ti", 0.2888, 0.1365, 0.8108], ["O", 0.1559, 0.8244, 0.6594], ["O", 0.5167, 0.5493, 0.6539], ["Ti", 0.5067, 0.2171, 0.9382], ["O", 0.5835, 0.3917, 0.7198], ["O", 0.2108, 0.5004, 0.6987], ["O", 0.0332, 0.2186, 0.8555], ["Ti", 0.2186, 0.3491, 0.7807], ["O", 0.4877, 0.4963, 0.9624], ["O", 0.9893, 0.99, 0.8795], ["O", 0.9918, 0.5121, 0.8451], ["Ti", 0.6395, 0.5231, 0.6842], ["O", 0.4735, 0.9658, 0.6572], ["O", 0.5745, 0.6739, 0.9243], ["Ti", 0.5739, 0.4783, 0.8043], ["O", 0.6586, 0.3301, 0.9626], ["O", 0.9717, 0.7792, 0.906], ["O", 0.2194, 0.4703, 0.8151], ["Ti", 0.6588, 0.0273, 0.939], ["O", 0.0256, 0.5497, 0.6574], ["P", 0.4457, 0.5834, 0.943], ["O", 0.7328, 0.8558, 0.7475], ["O", 0.3242, 0.4873, 0.9229], ["Ti", 0.9119, 0.3278, 0.7689], ["O", 0.969, 0.3342, 0.9112], ["Ti", 0.4944, 0.9777, 0.6961], ["O", 0.3949, 0.6645, 0.9624], ["Ti", 0.7554, 0.4752, 0.7443], ["O", 0.7987, 0.6193, 0.6543], ["O", 0.1374, 0.2177, 0.9037], ["O", 0.6911, 0.6676, 0.7068], ["O", 0.5525, 0.5928, 0.8288], ["Ti", 0.7354, 0.0127, 0.7317], ["O", 0.5056, 0.0362, 0.9572], ["Ti", 0.1539, 0.4568, 0.9073], ["O", 0.8117, 0.1804, 0.9593], ["O", 0.6658, 0.9049, 0.9626], ["O", 0.8396, 0.4888, 0.9145], ["O", 0.1474, 0.6258, 0.9109], ["Ti", 0.2349, 0.8335, 0.8052], ["O", 0.4474, 0.1097, 0.7062], ["Ti", 0.592, 0.7918, 0.8916], ["O", 0.845, 0.1543, 0.7541], ["O", 0.9628, 0.8169, 0.6933], ["O", 0.4139, 0.4068, 0.6971], ["O", 0.1587, 0.1873, 0.8011], ["O", 0.7595, 0.7769, 0.8822], ["O", 0.2861, 0.7382, 0.8307], ["O", 0.3025, 0.2858, 0.7506], ["Ti", 0.8912, 0.5953, 0.8336], ["O", 0.5834, 0.3306, 0.6599], ["P", 0.8581, 0.0019, 0.6669], ["O", 0.2838, 0.99, 0.8325], ["Ti", 0.422, 0.2312, 0.6856], ["O", 0.8978, 0.7028, 0.7485], ["O", 0.6801, 0.0656, 0.6983], ["Ti", 0.9459, 0.6409, 0.6791], ["O", 0.4336, 0.6115, 0.7356], ["Ti", 0.3408, 0.0662, 0.8745], ["O", 0.0917, 0.7667, 0.9596], ["O", 0.4811, 0.7419, 0.8567], ["Ti", 0.146, 0.9538, 0.6862], ["Ti", 0.211, 0.647, 0.6845], ["O", 0.359, 0.1967, 0.9636], ["O", 0.2659, 0.0244, 0.7788], ["Ti", 0.1933, 0.1634, 0.9411], ["Ti", 0.855, 0.8249, 0.7287], ["O", 0.9749, 0.4927, 0.9595], ["O", 0.5199, 0.1917, 0.8684], ["O", 0.0603, 0.0156, 0.9599], ["O", 0.9922, 0.0019, 0.6551], ["O", 0.4678, 0.7516, 0.7886], ["O", 0.7343, 0.3198, 0.7588], ["O", 0.0793, 0.6579, 0.7099], ["O", 0.9298, 0.31, 0.8081], ["O", 0.869, 0.139, 0.6559], ["O", 0.9475, 0.776, 0.8514], ["Ti", 0.0681, 0.7008, 0.749], ["Ti", 0.415, 0.7586, 0.7492], ["O", 0.8132, 0.5122, 0.7022], ["O", 0.2201, 0.1328, 0.7032], ["O", 0.2121, 0.3338, 0.6522], ["O", 0.5441, 0.9383, 0.7422], ["Ti", 0.0583, 0.3949, 0.8369], ["Ti", 0.8415, 0.3441, 0.9352], ["O", 0.5465, 0.3624, 0.9128], ["O", 0.2249, 0.1536, 0.8582], ["O", 0.7667, 0.5256, 0.8049]]}, "structure_after_r2scan": {"lattice_angstrom": [[9.567, 5.524, 0.0], [-9.567, 5.524, 0.0], [0.0, 0.0, 45.531]], "sites_fractional": [["Ga", 0.0025, 0.5053, 0.6172], ["Ga", 0.1694, 0.8344, 0.6175], ["Ga", 0.0011, 0.9997, 0.6133], ["Ga", 0.1688, 0.3322, 0.6135], ["Ga", 0.3347, 0.6666, 0.6136], ["Ga", 0.3301, 0.1626, 0.6158], ["Ga", 0.5011, 0.5051, 0.6143], ["Ga", 0.6722, 0.8364, 0.6154], ["Ga", 0.4976, 0.9967, 0.6176], ["Ga", 0.6543, 0.3327, 0.6205], ["Ga", 0.8287, 0.6626, 0.6147], ["Ga", 0.8366, 0.1667, 0.6162], ["N", 0.1679, 0.6696, 0.6016], ["N", 0.3336, 0.9978, 0.6017], ["N", 0.1665, 0.1642, 0.6007], ["N", 0.3339, 0.5007, 0.5999], ["N", 0.5044, 0.8344, 0.6023], ["N", 0.495, 0.333, 0.6021], ["N", 0.6689, 0.6705, 0.6007], ["N", 0.8358, 0.0026, 0.6001], ["N", 0.6666, 0.1693, 0.6054], ["N", 0.8282, 0.4924, 0.6032], ["N", 0.9997, 0.8301, 0.6025], ["N", 0.0011, 0.3369, 0.6031], ["Ga", 0.1665, 0.6674, 0.5592], ["Ga", 0.3332, 0.9992, 0.5594], ["Ga", 0.1673, 0.1664, 0.5584], ["Ga", 0.3339, 0.5003, 0.5581], ["Ga", 0.5011, 0.8341, 0.5594], ["Ga", 0.4996, 0.3331, 0.5595], ["Ga", 0.6671, 0.6676, 0.5586], ["Ga", 0.8334, 0.0003, 0.5583], ["Ga", 0.6663, 0.1677, 0.5608], ["Ga", 0.832, 0.4976, 0.5601], ["Ga", 0.0004, 0.8325, 0.5594], ["Ga", 0.9999, 0.3343, 0.5596], ["N", 0.0, 0.5, 0.5451], ["N", 0.1667, 0.8333, 0.5451], ["N", 0.0, 0.0, 0.5451], ["N", 0.1667, 0.3333, 0.5451], ["N", 0.3333, 0.6667, 0.5451], ["N", 0.3333, 0.1667, 0.5451], ["N", 0.5, 0.5, 0.5451], ["N", 0.6667, 0.8333, 0.5451], ["N", 0.5, 0.0, 0.5451], ["N", 0.6667, 0.3333, 0.5451], ["N", 0.8333, 0.6667, 0.5451], ["N", 0.8333, 0.1667, 0.5451], ["Ga", 0.0, 0.5, 0.5021], ["Ga", 0.1667, 0.8333, 0.5021], ["Ga", 0.0, 0.0, 0.5021], ["Ga", 0.1667, 0.3333, 0.5021], ["Ga", 0.3333, 0.6667, 0.5021], ["Ga", 0.3333, 0.1667, 0.5021], ["Ga", 0.5, 0.5, 0.5021], ["Ga", 0.6667, 0.8333, 0.5021], ["Ga", 0.5, 0.0, 0.5021], ["Ga", 0.6667, 0.3333, 0.5021], ["Ga", 0.8333, 0.6667, 0.5021], ["Ga", 0.8333, 0.1667, 0.5021], ["N", 0.1667, 0.6667, 0.4881], ["N", 0.3333, 1.0, 0.4881], ["N", 0.1667, 0.1667, 0.4881], ["N", 0.3333, 0.5, 0.4881], ["N", 0.5, 0.8333, 0.4881], ["N", 0.5, 0.3333, 0.4881], ["N", 0.6667, 0.6667, 0.4881], ["N", 0.8333, 1.0, 0.4881], ["N", 0.6667, 0.1667, 0.4881], ["N", 0.8333, 0.5, 0.4881], ["N", 0.0, 0.8333, 0.4881], ["N", 1.0, 0.3333, 0.4881], ["Ga", 0.1667, 0.6667, 0.4451], ["Ga", 0.3333, 1.0, 0.4451], ["Ga", 0.1667, 0.1667, 0.4451], ["Ga", 0.3333, 0.5, 0.4451], ["Ga", 0.5, 0.8333, 0.4451], ["Ga", 0.5, 0.3333, 0.4451], ["Ga", 0.6667, 0.6667, 0.4451], ["Ga", 0.8333, 1.0, 0.4451], ["Ga", 0.6667, 0.1667, 0.4451], ["Ga", 0.8333, 0.5, 0.4451], ["Ga", 0.0, 0.8333, 0.4451], ["Ga", 1.0, 0.3333, 0.4451], ["N", 0.0, 0.5, 0.431], ["N", 0.1667, 0.8333, 0.431], ["N", 0.0, 0.0, 0.431], ["N", 0.1667, 0.3333, 0.431], ["N", 0.3333, 0.6667, 0.431], ["N", 0.3333, 0.1667, 0.431], ["N", 0.5, 0.5, 0.431], ["N", 0.6667, 0.8333, 0.431], ["N", 0.5, 0.0, 0.431], ["N", 0.6667, 0.3333, 0.431], ["N", 0.8333, 0.6667, 0.431], ["N", 0.8333, 0.1667, 0.431], ["Ga", 0.0, 0.5, 0.3881], ["Ga", 0.1667, 0.8333, 0.3881], ["Ga", 0.0, 0.0, 0.3881], ["Ga", 0.1667, 0.3333, 0.3881], ["Ga", 0.3333, 0.6667, 0.3881], ["Ga", 0.3333, 0.1667, 0.3881], ["Ga", 0.5, 0.5, 0.3881], ["Ga", 0.6667, 0.8333, 0.3881], ["Ga", 0.5, 0.0, 0.3881], ["Ga", 0.6667, 0.3333, 0.3881], ["Ga", 0.8333, 0.6667, 0.3881], ["Ga", 0.8333, 0.1667, 0.3881], ["N", 0.1667, 0.6667, 0.374], ["N", 0.3333, 1.0, 0.374], ["N", 0.1667, 0.1667, 0.374], ["N", 0.3333, 0.5, 0.374], ["N", 0.5, 0.8333, 0.374], ["N", 0.5, 0.3333, 0.374], ["N", 0.6667, 0.6667, 0.374], ["N", 0.8333, 1.0, 0.374], ["N", 0.6667, 0.1667, 0.374], ["N", 0.8333, 0.5, 0.374], ["N", 0.0, 0.8333, 0.374], ["N", 1.0, 0.3333, 0.374], ["H", 0.3333, 1.0, 0.3516], ["H", 0.1667, 0.1667, 0.3516], ["H", 0.3333, 0.5, 0.3516], ["H", 0.5, 0.8333, 0.3516], ["H", 0.6667, 0.6667, 0.3516], ["H", 0.6667, 0.1667, 0.3516], ["H", 0.8333, 0.5, 0.3516], ["H", 0.0, 0.8333, 0.3516], ["H", 1.0, 0.3333, 0.3516], ["Ga", 0.9985, 0.4979, 0.0001], ["Ga", 0.1493, 0.8243, 0.9995], ["Ga", 0.0084, 0.0052, 0.0006], ["Ga", 0.1699, 0.3295, 0.0001], ["Ga", 0.3389, 0.6633, 0.9996], ["Ga", 0.3356, 0.1692, 0.0039], ["Ga", 0.5019, 0.4988, 0.002], ["Ga", 0.6706, 0.8418, 0.999], ["Ga", 0.4988, 0.0011, 0.9984], ["Ga", 0.6674, 0.3343, 0.0028], ["Ga", 0.8516, 0.6744, 0.0003], ["Ga", 0.8354, 0.169, 0.9991], ["N", 0.1697, 0.6663, 0.0119], ["N", 0.3269, 0.992, 0.0124], ["N", 0.1699, 0.1676, 0.0166], ["N", 0.334, 0.4983, 0.0151], ["N", 0.4995, 0.8345, 0.0135], ["N", 0.5028, 0.3359, 0.0166], ["N", 0.6752, 0.6724, 0.0113], ["N", 0.8401, 0.0052, 0.0133], ["N", 0.6667, 0.1643, 0.0144], ["N", 0.8352, 0.5022, 0.015], ["N", 0.0013, 0.8406, 0.0172], ["N", 0.0028, 0.3335, 0.0135], ["Ga", 0.1676, 0.6667, 0.0562], ["Ga", 0.3323, 0.9978, 0.0564], ["Ga", 0.1663, 0.1667, 0.0581], ["Ga", 0.3325, 0.4992, 0.0573], ["Ga", 0.4998, 0.8338, 0.0565], ["Ga", 0.5003, 0.3339, 0.0584], ["Ga", 0.6688, 0.6683, 0.0561], ["Ga", 0.8349, 0.0013, 0.0564], ["Ga", 0.6667, 0.1656, 0.0569], ["Ga", 0.8336, 0.5007, 0.0575], ["Ga", 0.0002, 0.8347, 0.0585], ["Ga", 0.0004, 0.3329, 0.0565], ["N", 0.0, 0.5, 0.0711], ["N", 0.1667, 0.8333, 0.0711], ["N", 0.0, 0.0, 0.0711], ["N", 0.1667, 0.3333, 0.0711], ["N", 0.3333, 0.6667, 0.0711], ["N", 0.3333, 0.1667, 0.0711], ["N", 0.5, 0.5, 0.0711], ["N", 0.6667, 0.8333, 0.0711], ["N", 0.5, 0.0, 0.0711], ["N", 0.6667, 0.3333, 0.0711], ["N", 0.8333, 0.6667, 0.0711], ["N", 0.8333, 0.1667, 0.0711], ["Ga", 0.0, 0.5, 0.1141], ["Ga", 0.1667, 0.8333, 0.1141], ["Ga", 0.0, 0.0, 0.1141], ["Ga", 0.1667, 0.3333, 0.1141], ["Ga", 0.3333, 0.6667, 0.1141], ["Ga", 0.3333, 0.1667, 0.1141], ["Ga", 0.5, 0.5, 0.1141], ["Ga", 0.6667, 0.8333, 0.1141], ["Ga", 0.5, 0.0, 0.1141], ["Ga", 0.6667, 0.3333, 0.1141], ["Ga", 0.8333, 0.6667, 0.1141], ["Ga", 0.8333, 0.1667, 0.1141], ["N", 0.1667, 0.6667, 0.1281], ["N", 0.3333, 1.0, 0.1281], ["N", 0.1667, 0.1667, 0.1281], ["N", 0.3333, 0.5, 0.1281], ["N", 0.5, 0.8333, 0.1281], ["N", 0.5, 0.3333, 0.1281], ["N", 0.6667, 0.6667, 0.1281], ["N", 0.8333, 1.0, 0.1281], ["N", 0.6667, 0.1667, 0.1281], ["N", 0.8333, 0.5, 0.1281], ["N", 0.0, 0.8333, 0.1281], ["N", 1.0, 0.3333, 0.1281], ["Ga", 0.1667, 0.6667, 0.1711], ["Ga", 0.3333, 1.0, 0.1711], ["Ga", 0.1667, 0.1667, 0.1711], ["Ga", 0.3333, 0.5, 0.1711], ["Ga", 0.5, 0.8333, 0.1711], ["Ga", 0.5, 0.3333, 0.1711], ["Ga", 0.6667, 0.6667, 0.1711], ["Ga", 0.8333, 1.0, 0.1711], ["Ga", 0.6667, 0.1667, 0.1711], ["Ga", 0.8333, 0.5, 0.1711], ["Ga", 0.0, 0.8333, 0.1711], ["Ga", 1.0, 0.3333, 0.1711], ["N", 0.0, 0.5, 0.1852], ["N", 0.1667, 0.8333, 0.1852], ["N", 0.0, 0.0, 0.1852], ["N", 0.1667, 0.3333, 0.1852], ["N", 0.3333, 0.6667, 0.1852], ["N", 0.3333, 0.1667, 0.1852], ["N", 0.5, 0.5, 0.1852], ["N", 0.6667, 0.8333, 0.1852], ["N", 0.5, 0.0, 0.1852], ["N", 0.6667, 0.3333, 0.1852], ["N", 0.8333, 0.6667, 0.1852], ["N", 0.8333, 0.1667, 0.1852], ["Ga", 0.0, 0.5, 0.2282], ["Ga", 0.1667, 0.8333, 0.2282], ["Ga", 0.0, 0.0, 0.2282], ["Ga", 0.1667, 0.3333, 0.2282], ["Ga", 0.3333, 0.6667, 0.2282], ["Ga", 0.3333, 0.1667, 0.2282], ["Ga", 0.5, 0.5, 0.2282], ["Ga", 0.6667, 0.8333, 0.2282], ["Ga", 0.5, 0.0, 0.2282], ["Ga", 0.6667, 0.3333, 0.2282], ["Ga", 0.8333, 0.6667, 0.2282], ["Ga", 0.8333, 0.1667, 0.2282], ["N", 0.1667, 0.6667, 0.2422], ["N", 0.3333, 1.0, 0.2422], ["N", 0.1667, 0.1667, 0.2422], ["N", 0.3333, 0.5, 0.2422], ["N", 0.5, 0.8333, 0.2422], ["N", 0.5, 0.3333, 0.2422], ["N", 0.6667, 0.6667, 0.2422], ["N", 0.8333, 1.0, 0.2422], ["N", 0.6667, 0.1667, 0.2422], ["N", 0.8333, 0.5, 0.2422], ["N", 0.0, 0.8333, 0.2422], ["N", 1.0, 0.3333, 0.2422], ["H", 0.3333, 1.0, 0.2646], ["H", 0.1667, 0.1667, 0.2646], ["H", 0.3333, 0.5, 0.2646], ["H", 0.5, 0.8333, 0.2646], ["H", 0.6667, 0.6667, 0.2646], ["H", 0.6667, 0.1667, 0.2646], ["H", 0.8333, 0.5, 0.2646], ["H", 0.0, 0.8333, 0.2646], ["H", 1.0, 0.3333, 0.2646], ["O", 0.9756, 0.524, 0.7575], ["O", 0.3213, 0.638, 0.6533], ["O", 0.1038, 0.3799, 0.7596], ["O", 0.3847, 0.716, 0.9016], ["O", 0.6201, 0.5123, 0.7626], ["O", 0.2634, 0.7711, 0.762], ["O", 0.7116, 0.4729, 0.8607], ["O", 0.3102, 0.1007, 0.9134], ["O", 0.6507, 0.9513, 0.9028], ["Ti", 0.9771, 0.6519, 0.9301], ["Ti", 0.4586, 0.4587, 0.7391], ["O", 0.8665, 0.9953, 0.7], ["O", 0.0694, 0.7661, 0.7919], ["O", 0.1712, 0.2849, 0.9617], ["O", 0.3059, 0.8863, 0.8792], ["P", 0.0881, 0.1381, 0.8734], ["O", 0.0153, 0.9835, 0.7463], ["Ti", 0.3201, 0.7453, 0.8634], ["Ti", 0.3273, 0.4797, 0.6723], ["O", 0.3645, 0.7865, 0.705], ["O", 0.7282, 0.8761, 0.6548], ["O", 0.3073, 0.121, 0.6553], ["P", 0.8949, 0.8173, 0.8775], ["Ti", 0.1963, 0.071, 0.7423], ["Ti", 0.4232, 0.6352, 0.8137], ["O", 0.6859, 0.2123, 0.9156], ["O", 0.1869, 0.9158, 0.7226], ["O", 0.1922, 0.5449, 0.8697], ["O", 0.4613, 0.2957, 0.8135], ["Ti", 0.6558, 0.3372, 0.8886], ["O", 0.4092, 0.4897, 0.7845], ["Ti", 0.2919, 0.1412, 0.8107], ["O", 0.154, 0.8276, 0.6585], ["O", 0.5148, 0.5488, 0.6536], ["Ti", 0.5016, 0.2068, 0.9403], ["O", 0.5814, 0.3905, 0.7185], ["O", 0.2088, 0.5, 0.6987], ["O", 0.0425, 0.2307, 0.8582], ["Ti", 0.2164, 0.3485, 0.7815], ["O", 0.4781, 0.4843, 0.9621], ["O", 0.9683, 0.9796, 0.8694], ["O", 0.9694, 0.4966, 0.8447], ["Ti", 0.6394, 0.5233, 0.683], ["O", 0.4729, 0.9687, 0.6566], ["O", 0.565, 0.6661, 0.9247], ["Ti", 0.5765, 0.4786, 0.8032], ["O", 0.6434, 0.3232, 0.9635], ["O", 0.9541, 0.7895, 0.9057], ["O", 0.2227, 0.4697, 0.8167], ["Ti", 0.6613, 0.0298, 0.939], ["O", 0.0265, 0.5517, 0.657], ["P", 0.4339, 0.5653, 0.9418], ["O", 0.7301, 0.8581, 0.7456], ["O", 0.3183, 0.4676, 0.9203], ["Ti", 0.9173, 0.3307, 0.7686], ["O", 0.021, 0.3759, 0.9121], ["Ti", 0.497, 0.9812, 0.6954], ["O", 0.3671, 0.6387, 0.9597], ["Ti", 0.7539, 0.4746, 0.7425], ["O", 0.799, 0.6202, 0.6541], ["O", 0.0986, 0.1613, 0.9062], ["O", 0.6925, 0.6681, 0.7056], ["O", 0.5659, 0.6034, 0.8264], ["Ti", 0.7388, 0.0186, 0.7304], ["O", 0.5076, 0.0332, 0.9571], ["Ti", 0.1972, 0.5379, 0.9091], ["O", 0.8231, 0.1815, 0.9582], ["O", 0.6661, 0.9028, 0.9619], ["O", 0.8391, 0.4848, 0.9136], ["O", 0.1354, 0.6648, 0.9205], ["Ti", 0.2458, 0.857, 0.7986], ["O", 0.4478, 0.111, 0.7061], ["Ti", 0.5716, 0.7748, 0.8907], ["O", 0.8514, 0.1583, 0.7532], ["O", 0.9633, 0.817, 0.693], ["O", 0.4112, 0.4044, 0.6967], ["O", 0.1565, 0.1847, 0.8016], ["O", 0.7418, 0.771, 0.8796], ["O", 0.2848, 0.7431, 0.8237], ["O", 0.3023, 0.2865, 0.7513], ["Ti", 0.8593, 0.5692, 0.8372], ["O", 0.5837, 0.3304, 0.6594], ["P", 0.8616, 0.0049, 0.6665], ["O", 0.2801, 0.9918, 0.8313], ["Ti", 0.4238, 0.233, 0.6854], ["O", 0.8871, 0.6918, 0.7462], ["O", 0.6836, 0.0708, 0.6967], ["Ti", 0.9467, 0.6404, 0.6793], ["O", 0.4356, 0.6103, 0.7341], ["Ti", 0.3357, 0.0618, 0.8751], ["O", 0.9926, 0.724, 0.9684], ["O", 0.4907, 0.7572, 0.8523], ["Ti", 0.1445, 0.9571, 0.685], ["Ti", 0.2092, 0.6465, 0.6845], ["O", 0.3536, 0.1847, 0.964], ["O", 0.2852, 0.0393, 0.7775], ["Ti", 0.1854, 0.1516, 0.9418], ["Ti", 0.8528, 0.8231, 0.7278], ["O", 0.9653, 0.479, 0.9608], ["O", 0.5171, 0.1783, 0.8695], ["O", 0.0587, 0.005, 0.9618], ["O", 0.9952, 0.0028, 0.6548], ["O", 0.4789, 0.7557, 0.7854], ["O", 0.7417, 0.323, 0.7576], ["O", 0.0809, 0.6617, 0.7091], ["O", 0.9402, 0.3078, 0.8077], ["O", 0.8737, 0.1416, 0.6553], ["O", 0.9311, 0.756, 0.8512], ["Ti", 0.066, 0.703, 0.7501], ["Ti", 0.4212, 0.7634, 0.7464], ["O", 0.8109, 0.5051, 0.701], ["O", 0.2194, 0.1356, 0.7029], ["O", 0.2104, 0.3351, 0.6523], ["O", 0.5479, 0.946, 0.7407], ["Ti", 0.0583, 0.395, 0.8376], ["Ti", 0.8719, 0.3463, 0.9329], ["O", 0.5415, 0.349, 0.9134], ["O", 0.2219, 0.152, 0.86], ["O", 0.7661, 0.5214, 0.8039]]}, "definitions": "The barrier for holes is the channel's valence edge less the insulator's, and that for electrons is the insulator's conduction edge less the channel's. By our own rule, the glass's valence edge passes over one filled level for every 20 anions, which in oxides usually puts it 0.2 to 0.7 eV under the highest, and with nitrogen can put it further. Its conduction edge passes over up to as many empty levels that are spread over fewer than ten atoms.", "run_times": ["r²SCAN and HSE06 on the channel's crystal (4 atoms): 11 s on 16 vCPUs (Intel Xeon).", "melt, quench and vibrations of the glass with PET-MAD, 6 runs (107 atoms): 1,741 to 2,108 s each on 4 vCPUs (AMD EPYC).", "r²SCAN relaxation of the glass in the DFT code, 6 runs (107 atoms): 352 to 681 s each on 16 vCPUs (AMD EPYC, Intel Xeon).", "levels of the glass in the DFT code, once with HSE06 and twice with dielectric-dependent PBE0, 6 runs (107 atoms): 315 to 547 s each on 16 vCPUs (AMD EPYC, Intel Xeon).", "melt and quench of the insulator on the channel with PET-MAD, 10 runs (287 atoms): 786 to 1,757 s each on 16 vCPUs (AMD EPYC, Intel Xeon).", "r²SCAN relaxation of the stack in the DFT code, 10 runs (377 atoms): 444 to 1,062 s each on 16 vCPUs (AMD EPYC, Intel Xeon)."]}